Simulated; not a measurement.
{"series": "Core levels of the products of the adsorption of the compounds MCl4 on fluorinated wurtzite ZnO(10-10), with 11.9 F per nm²", "what_changes": "the central atom M", "about": "These values are gathered from the members' own records, and the series may have further members that aren't given here. A pair of members is compared in the methods that have both. The methods disagree on it if two put it in opposite orders, each by more than any stated margin, and it's otherwise too close to tell if one is within that margin. Signs are counted likewise. A percentage is null where the mean size is within the margin. Agreement between methods doesn't show that they're right.", "quantities": [{"quantity": "shift of the named atom's line from the free molecule's, in eV", "methods_and_checks": ["Plane-wave PAW DFT in VASP 6.6.1, as the difference of total energies with and without a core hole, corrected on a surface for the hole's periodic images. Each functional takes the same structure, which r²SCAN+rVV10 in our DFT code relaxed, mostly from a learned potential's proposal. Each element's binding energies are tied to one measured line, so the functionals' agreement on their size shows little, and it's their changes between members that test them. The runs have a frozen core, and on our test molecules r²SCAN's 2p shifts of Al, Si, P and S were on average 6 to 7% larger than all-electron PySCF's, by up to 0.6 eV, and some metals' were off by as large a share or more. A small shift whose initial- and final-state parts nearly cancel can be off by a larger one. A member with unlike atoms of an element gives the sort that its note names. Unless the quantity names an element, that atom can be of another element from one member to the next, as the one that binds comes first. Outside metals each face has its own zero, its vacuum level, so a change of binding energy between faces includes that of their potentials, and spectra wouldn't show it as it stands. Members can differ in their site and coverage, and their own records have the known errors."], "members": [{"member": "SiCl4", "note": "2p3/2 of Si in Cl3Si, bonded to 3 Cl, and to O of the surface; counted from free SiCl4's Si bonded to 4 Cl; its sort is unchecked against measurements", "r²SCAN": -0.24, "HSE06": -0.1, "PBEsol": -0.42}, {"member": "TiCl4", "note": "2p3/2 of Ti in Cl3Ti, bonded to 3 Cl, and to O and F of the surface; counted from free TiCl4's Ti bonded to 4 Cl; its own record has a doubt; its sort is unchecked against measurements. Its energy was slow to settle, probably as electrons drifted into a level that the hole pulls down, so every functional's value may include some or all of that transfer. Its values, but for PBEsol's, are from a second start, which stops sooner, with less transfer of electrons, and where a transfer is real the first may be the better.", "HSE06": 0.3, "PBEsol": -0.24}, {"member": "ZrCl4", "note": "3d5/2 of Zr in Cl3Zr, bonded to 3 Cl, and to 2 F and O of the surface; counted from free ZrCl4's Zr bonded to 4 Cl; its own record has a doubt; its sort is unchecked against measurements. Its energy was slow to settle, probably as electrons drifted into a level that the hole pulls down, so every functional's value may include some or all of that transfer.", "HSE06": 0.35, "PBEsol": -0.04}, {"member": "HfCl4", "note": "4f7/2 of Hf in Cl3Hf, bonded to 3 Cl, and to 2 F and O of the surface; counted from free HfCl4's Hf bonded to 4 Cl; its own record has a doubt; its sort is unchecked against measurements. Its energy was slow to settle, probably as electrons drifted into a level that the hole pulls down, so every functional's value may include some or all of that transfer.", "HSE06": 0.05, "PBEsol": -0.31}]}, {"quantity": "Cl 2p3/2 binding energy from the clean face's vacuum level, in eV", "methods_and_checks": ["Plane-wave PAW DFT in VASP 6.6.1, as the difference of total energies with and without a core hole, corrected on a surface for the hole's periodic images. Each functional takes the same structure, which r²SCAN+rVV10 in our DFT code relaxed, mostly from a learned potential's proposal. Each element's binding energies are tied to one measured line, so the functionals' agreement on their size shows little, and it's their changes between members that test them. The runs have a frozen core, and on our test molecules r²SCAN's 2p shifts of Al, Si, P and S were on average 6 to 7% larger than all-electron PySCF's, by up to 0.6 eV, and some metals' were off by as large a share or more. A small shift whose initial- and final-state parts nearly cancel can be off by a larger one. A member with unlike atoms of an element gives the sort that its note names. Unless the quantity names an element, that atom can be of another element from one member to the next, as the one that binds comes first. Outside metals each face has its own zero, its vacuum level, so a change of binding energy between faces includes that of their potentials, and spectra wouldn't show it as it stands. Members can differ in their site and coverage, and their own records have the known errors."], "members": [{"member": "SiCl4", "note": "2p3/2 of Cl, bonded to 2 Zn of the surface; its sort is unchecked against measurements", "r²SCAN": 205.61, "HSE06": 205.73, "PBEsol": 205.5}, {"member": "TiCl4", "note": "2p3/2 of Cl, bonded to 3 Zn of the surface; its sort is unchecked against measurements", "r²SCAN": 206.01, "HSE06": 206.14, "PBEsol": 205.87}, {"member": "ZrCl4", "note": "2p3/2 of Cl, bonded to 2 Zn of the surface; its sort is unchecked against measurements", "r²SCAN": 205.74, "HSE06": 205.86, "PBEsol": 205.64}, {"member": "HfCl4", "note": "2p3/2 of Cl in Cl3Hf, bonded to Hf, and to Zn of the surface; its sort is unchecked against measurements", "r²SCAN": 205.87, "HSE06": 206.01, "PBEsol": 205.72}], "agreement": {"margin": 0.1, "all methods": {"on_each_member's_sign": {"agree": 4, "disagree": 0}, "on_each_pair's_order": {"agree": 5, "disagree": 0, "too_close_to_tell": 1}}, "HSE06 against r²SCAN": {"on_each_member's_sign": {"agree": 4, "disagree": 0}, "on_each_pair's_order": {"agree": 6, "disagree": 0}, "mean_difference": 0.127, "mean_absolute_difference_as_percent_of_the_mean_size": 0.1, "mean_absolute_difference_in_changes_between_members_as_percent_of_their_mean_size": 5.3}, "PBEsol against r²SCAN": {"on_each_member's_sign": {"agree": 4, "disagree": 0}, "on_each_pair's_order": {"agree": 5, "disagree": 0, "too_close_to_tell": 1}, "mean_difference": -0.125, "mean_absolute_difference_as_percent_of_the_mean_size": 0.1, "mean_absolute_difference_in_changes_between_members_as_percent_of_their_mean_size": 13.5}}}, {"quantity": "shift from the substrate's own line, of a surface atom that the species has changed, in eV", "methods_and_checks": ["Plane-wave PAW DFT in VASP 6.6.1, as the difference of total energies with and without a core hole, corrected on a surface for the hole's periodic images. Each functional takes the same structure, which r²SCAN+rVV10 in our DFT code relaxed, mostly from a learned potential's proposal. Each element's binding energies are tied to one measured line, so the functionals' agreement on their size shows little, and it's their changes between members that test them. The runs have a frozen core, and on our test molecules r²SCAN's 2p shifts of Al, Si, P and S were on average 6 to 7% larger than all-electron PySCF's, by up to 0.6 eV, and some metals' were off by as large a share or more. A small shift whose initial- and final-state parts nearly cancel can be off by a larger one. A member with unlike atoms of an element gives the sort that its note names. Unless the quantity names an element, that atom can be of another element from one member to the next, as the one that binds comes first. Outside metals each face has its own zero, its vacuum level, so a change of binding energy between faces includes that of their potentials, and spectra wouldn't show it as it stands. Members can differ in their site and coverage, and their own records have the known errors."], "members": [{"member": "SiCl4", "note": "1s of surface O bonded to 2 Zn, and to Si of the species; its sort is unchecked against measurements", "r²SCAN": 1.3, "HSE06": 1.33, "PBEsol": 1.15}, {"member": "TiCl4", "note": "2p3/2 of surface Zn bonded to 2 F and 2 O, and to Cl of the species; the mean of 1 at 0.67 and 1 at 0.83 in r²SCAN; its sort is unchecked against measurements", "r²SCAN": 0.75, "HSE06": 0.75, "PBEsol": 0.64}, {"member": "ZrCl4", "note": "2p3/2 of surface Zn bonded to 2 O and F, and to 2 Cl of the species; its sort is unchecked against measurements", "r²SCAN": 1.0, "HSE06": 1.01, "PBEsol": 0.88}, {"member": "HfCl4", "note": "1s of surface O bonded to 3 Zn, and to Hf of the species; its sort is unchecked against measurements", "r²SCAN": 0.33, "HSE06": 0.36, "PBEsol": 0.28}], "agreement": {"margin": 0.1, "all methods": {"on_each_member's_sign": {"agree": 4, "disagree": 0}, "on_each_pair's_order": {"agree": 6, "disagree": 0}}, "HSE06 against r²SCAN": {"on_each_member's_sign": {"agree": 4, "disagree": 0}, "on_each_pair's_order": {"agree": 6, "disagree": 0}, "mean_difference": 0.0175, "mean_absolute_difference_as_percent_of_the_mean_size": 2.1, "mean_absolute_difference_in_changes_between_members_as_percent_of_their_mean_size": 3.5}, "PBEsol against r²SCAN": {"on_each_member's_sign": {"agree": 4, "disagree": 0}, "on_each_pair's_order": {"agree": 6, "disagree": 0}, "mean_difference": -0.108, "mean_absolute_difference_as_percent_of_the_mean_size": 12.7, "mean_absolute_difference_in_changes_between_members_as_percent_of_their_mean_size": 9.8}}}]}